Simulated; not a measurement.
{"formula": "La2CuBi4", "space_group": "P-4m2", "property": "relaxed structure and formation energy", "method": {"name": "r²SCAN+rVV10", "program": "dft", "known_error": "On compounds with a large volume per atom in our tests, it missed measured formation enthalpies by 0.06 eV per atom and volumes by 1.7% on average. Its competing phases and elements may have used one too. Put on one zero, their energies agreed within 0.13 meV per atom in nine of ten, but about one magnetic run in fifty ended in another state."}, "notes": ["A learned potential took the relaxation's first steps, and DFT finished it. No distortion of lower symmetry was looked for, except any that an order of spins or orbitals brings, so the crystal may be unstable against one.", "The values with spin–orbit coupling rest on a further run, with no atom moved. All the others leave it out.", "The hull is built from a list of measured and predicted phases of these elements, in the same method. Most of those were relaxed by a learned potential and then loosely by DFT, which in a few left the potential's cell as it was.", "In our tests the cohesive energies of 22 transition metals missed by 0.4 eV per atom on average, and a compound carries its elements' errors in proportion.", "Without spin–orbit coupling, which lowers free atoms of Tl, Pb, Bi and Po, the cohesive energy is too high.", "The states at the Fermi level are averaged over about 0.1 eV.", "A label such as Bi1 counts that element's sites, in the structure's order.", "The formation energy is relative to double hcp La, fcc Cu and rhombohedral Bi.", "Our list of phases has no other structure of this formula, so none was compared."], "structure": {"cell": {"a": 4.572, "c": 9.888}, "sites": [["La", "2g", 0, 0.5, 0.2305], ["Cu", "1a", 0, 0, 0], ["Bi", "1c", 0.5, 0.5, 0.5], ["Bi", "1d", 0, 0, 0.5], ["Bi", "2g", 0, 0.5, 0.8606]], "relaxed_in": "r²SCAN+rVV10", "before_relaxation": {"source": "a calculated one, made by putting other elements into a structure from the Materials Project or the Crystallography Open Database and relaxing it with the learned potential PET-OMat", "space_group": "P-4m2", "cell": {"a": 4.657, "c": 9.737}, "sites": [["La", "2g", 0, 0.5, 0.2241], ["Cu", "1a", 0, 0, 0], ["Bi", "1c", 0.5, 0.5, 0.5], ["Bi", "1d", 0, 0, 0.5], ["Bi", "2g", 0, 0.5, 0.8515]]}}, "values": {"formation_energy_eV_per_atom": -0.751, "energy_above_hull_meV_per_atom": 10, "cohesive_energy_eV_per_atom": 4.0, "band_gap_eV": 0.0, "states_at_fermi_level_per_eV_per_atom": 0.42, "unenhanced_sommerfeld_coefficient_mJ_per_K2_per_mol_of_atoms": 1.0, "density_g_per_cm3": 9.46, "volume_Å3_per_atom": 29.53, "magnetic_order": "none", "formation_energy_with_spin_orbit_eV_per_atom": -0.756, "band_gap_with_spin_orbit_eV": 0.0, "states_at_fermi_level_with_spin_orbit_per_eV_per_atom": 0.44, "dimensions_of_bonding": 3, "is_polar": false, "nearest_neighbours_Å": {"Cu–Bi": 2.67, "Bi–Bi": 3.23, "La–Cu": 3.23}, "neighbours": {"La": "2 Cu at 3.23 Å and 9 Bi (4 at 3.36, 4 at 3.51 and 1 at 3.66 Å)", "Cu": "4 Bi at 2.67 Å and 4 La at 3.23 Å", "Bi1": "4 Bi at 3.23 Å and 4 La at 3.51 Å", "Bi2": "4 Bi at 3.23 Å and 4 La at 3.51 Å", "Bi3": "2 Cu at 2.67 Å (118° apart) and 5 La (4 at 3.36 and 1 at 3.66 Å)"}, "lowest_mixture_of_other_formulas": [{"formula": "LaBi2", "space_group": "C2/m", "share_of_atoms": 0.857, "formation_energy_eV_per_atom": -0.887, "structure_is_from": "our own calculations"}, {"formula": "Cu", "share_of_atoms": 0.143}], "energy_above_that_mixture_meV_per_atom": 10}, "notes_on_the_results": {"notes": ["No lower state came from starting with parallel spins."]}, "run_times": {"relaxation_and_ground_state": ["The learned potential PET-MAD, first guess at the structure, which DFT may not use (7 atoms): 11 s on 4 vCPUs (Intel Xeon).", "r²SCAN+rVV10 single point, 5 runs (7 atoms): from 13 s (192 k-points, light settings) to 25 s (432 k-points) on 4 vCPUs (AMD EPYC), summing to 97 s.", "r²SCAN+rVV10 relaxation, 2 runs (7 atoms): 10 s (192 k-points, 6 steps) and 24 s (432 k-points, 5 steps) on 16 vCPUs (AMD EPYC).", "r²SCAN+rVV10 single point with band energies (7 atoms, 216 k-points, bands at 121 k-points): 13 s on 16 vCPUs (AMD EPYC).", "r²SCAN+rVV10 single point with density of states (7 atoms, 147 k-points, 1,176-point k-mesh for the density of states): 11 s on 16 vCPUs (AMD EPYC).", "r²SCAN+rVV10+SOC single point with density of states (7 atoms, 147 k-points, 1,176-point k-mesh for the density of states): 41 s on 16 vCPUs (AMD EPYC).", "Together these used 34 vCPU-minutes."]}}